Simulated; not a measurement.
{"formula": "ZrCoAs", "space_group": "Pnma", "property": "Bader charges", "method": {"name": "r²SCAN, with Bader's analysis of the density", "program": "our DFT code", "known_error": "In our tests on over 100 crystals, our DFT code's and VASP's mean charges of an element differed by 0.01 e in the median, and by about 0.3 e at most, in perchlorates, where our DFT code's match a calculation with all the electrons."}, "notes": ["A Bader charge is not an oxidation state: in a salt it's usually smaller, and in an alloy it also counts how the atoms share the space.", "Our own script averages the atoms' charges, and gives any maximum of the density on a bond between two like atoms of a non-metal or metalloid to those atoms.", "Electrons between the atoms, as in an electride, count as an atom's unless the density has a maximum there.", "The remaining notes are on the crystal's structure and ground state.", "r²SCAN puts the magnetic metals Cr, Fe and Co too low in energy beside many of their compounds, so one that has been made can seem unstable, most of all where that element is among its competing phases."], "caution": "The crystal's structure or ground state is in some doubt; see the notes after the results.", "structure": {"cell": {"a": 6.517, "b": 3.842, "c": 7.223}, "sites": [["Zr", "4c", 0.0158, 0.25, 0.1891], ["Co", "4c", 0.137, 0.25, 0.5628], ["As", "4c", 0.271, 0.25, 0.888]], "relaxed_in": "r²SCAN", "starting_structure": "a calculated one from the Materials Cloud three-dimensional crystals database, as copied in the data set Massive Atomic Diversity"}, "values": {"mean_charges_e": {"Zr": 1.52, "Co": -0.3, "As": -1.22}, "mean_basin_volumes_Å3": {"Zr": 13.7, "Co": 12.8, "As": 18.7}}, "ground_state": {"method": "r²SCAN", "program": "our DFT code", "energy_above_hull_meV_per_atom": 35, "magnetic_order": "antiferromagnetic", "kind_of_order_is_decided_in_this_method": false}, "notes_on_the_results": {"notes": ["The remaining notes are on the crystal's structure and ground state.", "The crystal lies 35 meV per atom above another structure of this formula, one built by analogy with a form of ZrIrAs, in space group F-43m.", "The magnetic order is undecided, since the lowest states are too close to rank with confidence. DFT often gives a metal weak moments that the real one lacks, so this one's may not be real.", "The ground state's bands, in r²SCAN, touch or overlap only slightly, and that functional can close a real gap."]}, "run_times": {"this_property": ["Our DFT code, r²SCAN single point with Bader charges (12 atoms, 500 k-points, spin-polarised): 80 s on 16 vCPUs (AMD EPYC)."]}}